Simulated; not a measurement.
{"formula": "CrSiTe3", "space_group": "R-3", "property": "refractive index and optical absorption", "method": {"name": "r²SCAN+rVV10 by independent particles, moved to HSE06's gap, without excitons, local fields, phonons or spin–orbit coupling", "program": "dft", "known_error": "We have no test on magnets, and in our tests on 54 other crystals with direct gaps over 1.2 eV, it missed the refractive index measured below the gap by 3% on average."}, "notes": ["In a magnet one shift for all transitions is crude, and those within an ion's own shell, which colour many such crystals, are missing. Local fields would lower the index and the absorption most for light polarised perpendicular to its layers. In our tests on four layered semiconductors, that index less the one within the layers was 0.2 to 0.6 too high, so a large birefringence may be half the real one, and a small one many times too small or of the wrong sign. If p, d or f levels of Te form a band edge, spin–orbit coupling mixes them, which can brighten a weak or forbidden transition, though not one that parity forbids.", "Spin–orbit coupling, which is left out, narrows the band gap by an estimated 0.24 eV, and may move the onsets by as much.", "HSE06 can open a false gap in a magnetic chalcogenide, pnictide or intermetallic compound of V, Cr, Fe, Co or Ni that is really a metal, or make a real gap far too wide: in one of our tests three times the measured one.", "The onsets share the error of HSE06's gap. In our tests on 44 magnetic insulators of 3d metals, HSE06 missed the measured gap, mostly an edge of absorption, by 0.7 eV on average, and was usually too wide.", "Coordinates of k are in the reciprocal axes of the conventional cell.", "The remaining notes are on the crystal's structure and ground state.", "Without a U, the gap in r²SCAN+rVV10 of a compound with moments on an open d shell can be several times too narrow.", "With spin–orbit coupling a gap in r²SCAN+rVV10 is usually too narrow, so it needn't be nearer the real one than the gap without.", "r²SCAN+rVV10 can choose the wrong magnetic order, or give one to a crystal that really has none."], "caution": "Some of these results are doubtful; see the notes after them.", "structure": {"cell": {"a": 6.81, "c": 20.848}, "sites": [["Cr", "6c", 0, 0, 0.166], ["Si", "6c", 0, 0, 0.4455], ["Te", "18f", 0.0023, 0.3612, 0.4174]], "relaxed_in": "r²SCAN+rVV10", "starting_structure": "a calculated one from the Materials Project"}, "values": {"refractive_index_at_long_wavelengths": 3.4, "electronic_permittivity": 11.5, "refractive_index_at_589_nm": 3.91, "refractive_index_at_589_nm_by_polarisation": {"across c": 4.12, "along c": 3.45}, "birefringence_at_long_wavelengths": 0.45, "birefringence_at_589_nm": 0.673, "abbe_number": null, "onset_of_direct_absorption_at_1_per_μm_eV": 1.4, "onset_above_band_gap_eV": 0.48, "onset_of_direct_absorption_at_10_per_μm_eV": 1.51, "direct_absorption_at_589_nm_per_μm": 21, "efficiency_of_an_ideal_solar_cell_0.5_μm_thick_by_direct_absorption_percent": 19.0}, "ground_state": {"method": "r²SCAN+rVV10", "program": "dft", "energy_above_hull_meV_per_atom": 0, "magnetic_order": "ferromagnetic"}, "notes_on_the_results": {"notes": ["Every transition is moved up by 0.31 eV, which makes the least direct gap 1.28 eV, as in HSE06. The band gap in HSE06 is 0.92 eV, and without phonons nothing is absorbed between the two.", "The transition across r²SCAN+rVV10's least direct gap, at the zone-boundary point k = (0, 0, 1.5), is forbidden or nearly so: its Kane energy 2|p|²/m is under 0.01 eV. The first transition at that point whose mean Kane energy is 1 eV or more lies 0.94 eV higher.", "The polarisations' onsets lie close together: their spread, from where one reaches 1 per μm to where all do, is 0.03 eV.", "Up to 8 eV, the mean ε₂, smoothed, has a peak of 12 at 4.8 eV.", "Light of 589 nm lies above the direct gap, so the index there is the real part of a complex one, which we haven't tested and which can change fast with the wavelength. The mean index doesn't rise from 656 nm to 486, where it is 3.89 and 3.71, so it has no Abbe number.", "Sunlight (AM1.5G) offers 52.0 mA/cm² above the band gap of 0.92 eV, of which a film 500 nm thick on a mirror, with no reflection at its front, absorbs 33.3. With only the radiative loss of a perfect absorber with that gap, a film's efficiency would be 19.0%. That counts only direct absorption. With so indirect a gap a real film also absorbs with a phonon's help, as silicon does, and could be far more efficient."]}, "run_times": {"this_property": ["HSE06 single point with band energies, 2 runs (10 atoms, 25 k-points, bands at 5 k-points, spin-polarised): 74 to 92 s each on 16 vCPUs (AMD EPYC).", "PBEsol+U single point, 6 runs (10 atoms, 16 k-points, spin-polarised): 6 to 22 s each on 4 vCPUs, summing to 87 s.", "PBEsol+U search for the lowest filling of the orbitals (10 atoms, 16 k-points, spin-polarised, light settings): 2.1 min on 4 vCPUs (Intel Xeon).", "r²SCAN+rVV10 single point with independent-particle optics, 2 runs (10 atoms, 196 k-points, spin-polarised): 21 s (1 k-point for the optics, 26 empty bands) and 2.6 min (60 empty bands) on 16 vCPUs (AMD EPYC).", "Together these used 1.8 vCPU-hours."]}}